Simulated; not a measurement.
{"formula": "BaZn6Ge2", "space_group": "P4/mmm", "property": "Bader charges", "method": {"name": "r²SCAN, with Bader's analysis of the density", "program": "our DFT code", "known_error": "In our tests on over 100 crystals, our DFT code's and VASP's mean charges of an element differed by 0.01 e in the median, and by about 0.3 e at most, in perchlorates, where our DFT code's match a calculation with all the electrons."}, "notes": ["Sites are numbered by element in the order of the structure's list, and are given only where an element's atoms differ by 0.05 e or more.", "A Bader charge is not an oxidation state: in a salt it's usually smaller, and in an alloy it also counts how the atoms share the space.", "Our own script averages the atoms' charges, and gives any maximum of the density on a bond between two like atoms of a non-metal or metalloid to those atoms.", "Electrons between the atoms, as in an electride, count as an atom's unless the density has a maximum there."], "values": {"mean_charges_e": {"Ba": 1.24, "Zn": 0.04, "Ge": -0.75}, "charges_of_unlike_sites_e": {"Zn1": -0.18, "Zn2": 0.11, "Zn3": 0.08}, "mean_basin_volumes_Å3": {"Ba": 26.0, "Zn": 15.4, "Ge": 24.3}}, "structure": {"cell": {"a": 4.186, "c": 9.542}, "sites": [["Ba", "1a", 0, 0, 0], ["Zn", "1b", 0, 0, 0.5], ["Zn", "1d", 0.5, 0.5, 0.5], ["Zn", "4i", 0, 0.5, 0.3224], ["Ge", "2h", 0.5, 0.5, 0.1696]], "relaxed_in": "r²SCAN", "starting_structure": "a calculated one from the Alexandria database"}, "ground_state": {"method": "r²SCAN", "program": "our DFT code", "energy_above_hull_meV_per_atom": 88, "magnetic_order": "none"}, "run_times": {"this_property": ["Our DFT code, r²SCAN single point with Bader charges (9 atoms, 576 k-points): 22 s on 4 vCPUs (AMD EPYC)."]}}